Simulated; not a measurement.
{"material": "amorphous SiO₂/largely crystalline HfO₂ with an oxide layer of 50% Gd and 50% Sc, at 3.6×10¹⁴ cations/cm²", "family": "thinner and thicker dipole layers between amorphous silica and largely crystalline hafnia", "design": {"dopant": "Gd", "codopant": "Sc", "share": 50, "cations": 4}, "added_cations_1e14_per_cm2": {"Gd": 1.81, "Sc": 1.81}, "method": "Learned potentials made this structure. NEP89 quenched the two films, and PET-MAD relaxed them, and then, with every mass set to 25 u, melted the middle of the stack at 5000 K, held it at 3200 K for 4.5 ps, cooled it to 1400 K in 9 ps and then to 100 K, and relaxed it. r²SCAN in VASP at 420 eV (PAW, Γ point, dipole correction) then relaxed it for up to 12 steps, towards 0.12 eV/Å. Atoms tagged 0 stayed where the potentials put them, and those tagged 2 moved as one body. A threshold shift is the vacuum step of a blank, which is the same stack with a layer of HfO₂, less this stack's. The learned potential is poor for open 4f shells, so it melted Y in place of Gd, and only the DFT relaxation tells the two apart. There Gd is trivalent, with its 4f electrons held in the core, so their levels are left out of the gap. Our DFT code has no PAW file of Eu, Gd or Yb with 4f in the core, so VASP calculated these cells. The undoped ones are our DFT code's. The blank's layer has as many cations as this one. What HSE06 adds to the blank is taken from a blank with eight. No cell was tested for whether bonds still join the silica to the hafnia.", "check_against_measurements": "At this dose the method failed its check. With La, Al and Y, mean shifts from the blank were 0.165 V off, where predicting no shift gives 0.166, though the three came out in the measured order. From the stack with no layer, which wasn't the check's zero, they were 0.05 V off. The measured values were interpolated or scaled from other doses, and the other elements and quantities are unchecked at this one. Measured with Gd alone, in other stacks: about −0.35 V from a cap of unknown dose, though +0.11 V without the gate's silicon overlayer (Caraveo-Frescas et al., Applied Physics Letters, 2012). Measured with Sc alone, in other stacks: −0.05 V for a whole film of its oxide, with fixed charge taken out (Adachi et al., ECS Transactions 11(4), 157, 2007).", "limits": "There is no silicon channel, gate metal or fixed charge, and the layer was put at the interface by hand. The potentials have no explicit long-range electrostatics. PET-MAD's energies favour large dipoles more than r²SCAN's do, so it probably exaggerates differences between layers. The slab's free faces can set its gap. The melt's height is fixed by an assumed volume for each oxide, which the added thickness mostly repeats.", "note": "This is one small glass. Its step scatters from glass to glass by 0.6 to 1.2 V, depending on the layer, so only the mean of many is a prediction. A state's shares are of its weight inside VASP's PAW spheres, and another division would give other shares.", "zero_of_the_shifts": "The blank only adds HfO₂ to HfO₂, which should shift nothing, yet its vacuum step lies 0.21 ± 0.05 V from that of the stack with no layer, for an unknown cause. So the zero of these shifts is unsure by about that much, and those from the blank were mostly more negative than the measured ones. This layer's mean shift is negative from the blank and positive from the stack with no layer, so the calculation doesn't show which way it moves a threshold.", "threshold_shift_of_all_cells_V": {"mean": -0.132, "standard_error": 0.083, "cells": 128, "mean_from_the_stack_with_no_layer": 0.081}, "r2SCAN": {"vacuum_step_hafnia_less_silica_eV": -3.544, "slab_gap_eV": 2.192, "highest_filled_state_shares": {"O": 0.96, "Si": 0.01, "Hf": 0.0, "Gd": 0.02, "Sc": 0.01}, "lowest_empty_state_shares": {"O": 0.15, "Si": 0.0, "Hf": 0.85, "Gd": 0.0, "Sc": 0.0}, "threshold_shift_V": 2.461, "largest_force_left_eV_per_angstrom": 0.227, "dopants": {"Gd": {"effective_coordination_number": 4.37, "oxygen_bond_angstrom": 2.231, "share_of_its_oxygens_on_Si": 0.73, "share_of_its_oxygens_on_Hf": 0.45}, "Sc": {"effective_coordination_number": 3.86, "oxygen_bond_angstrom": 2.002, "share_of_its_oxygens_on_Si": 0.89, "share_of_its_oxygens_on_Hf": 0.33}}, "Si_O_Si_bridges": 36, "oxygens_on_one_Si": 24, "O_O_bonds": 0}, "structure_from_the_learned_potentials": {"cell_angstrom": [10.5, 10.5, 28.0], "elements": "O O Si Si Si Si O Si O O O Si O O O O O O O O Si Si Si Si O O O O O O O Si O O O O O O Si O Si O O O Si Si Si Si O O Si Si Si O O O Si O O O O O O Si Si Si O O O O O O Hf O O O Hf O Hf O O Hf Hf O Hf O O O O Hf O Hf Hf O O O O O O O O O O O O O O O O Hf O O Hf Hf O Hf O O O O Hf Hf Hf O Hf Hf Hf Hf O O O O O O Hf O O O O Hf Hf O O Hf Gd O O Gd O O Sc Sc O O", "tags": "0100001111100111010100100100001000100110110110111110111110110001001100001121112222212221222111221122212121111112122221121212122112112221121121211111111111", "positions_angstrom": [[1.488, 1.186, 7.109], [3.701, 1.292, 10.469], [5.208, 3.607, 6.453], [2.001, 6.512, 8.674], [0.108, 1.765, 7.803], [2.524, 10.424, 6.883], [2.01, 4.537, 11.054], [6.57, 3.758, 14.607], [3.972, 5.858, 16.929], [2.611, 3.259, 15.295], [5.982, 2.286, 14.775], [10.142, 4.735, 8.103], [2.964, 9.984, 8.402], [8.244, 6.931, 9.656], [4.627, 9.441, 10.226], [6.775, 10.268, 13.213], [0.076, 7.246, 5.309], [1.623, 9.379, 11.84], [6.92, 10.474, 6.321], [5.251, 8.092, 12.83], [5.449, 0.636, 6.655], [6.545, 5.991, 6.594], [3.532, 4.8, 11.433], [3.738, 6.014, 6.318], [5.057, 3.62, 8.069], [4.072, 3.374, 12.036], [7.717, 6.801, 5.838], [5.443, 2.107, 5.976], [2.614, 6.814, 5.485], [1.752, 9.341, 5.951], [2.282, 7.114, 10.081], [5.653, 4.68, 9.132], [9.348, 0.839, 7.294], [1.266, 7.563, 7.678], [7.252, 8.81, 11.104], [9.539, 5.99, 7.282], [3.376, 6.123, 7.903], [1.66, 2.058, 12.039], [8.224, 5.427, 10.25], [9.103, 8.836, 6.424], [6.7, 8.778, 12.626], [0.315, 1.857, 9.378], [10.342, 3.314, 7.323], [9.83, 0.137, 12.302], [9.053, 8.152, 14.294], [9.23, 7.217, 6.238], [2.876, 1.684, 14.896], [8.869, 4.328, 12.865], [4.473, 5.135, 10.132], [9.319, 4.464, 9.474], [3.301, 1.937, 11.951], [4.172, 0.146, 9.28], [5.822, 9.736, 17.541], [6.905, 4.469, 10.184], [9.66, 4.716, 14.219], [3.658, 1.338, 13.487], [0.051, 9.246, 11.865], [7.96, 9.428, 8.518], [1.446, 0.911, 14.727], [9.806, 8.826, 10.465], [6.523, 4.466, 6.027], [3.907, 4.44, 5.89], [3.986, 0.092, 6.135], [8.301, 8.559, 9.902], [1.427, 7.761, 6.061], [8.323, 10.082, 7.092], [5.507, 4.953, 15.009], [3.665, 6.012, 12.518], [5.176, 6.732, 6.128], [1.083, 5.178, 8.714], [6.45, 5.825, 8.245], [5.37, 0.556, 8.275], [7.922, 2.052, 18.56], [9.52, 7.102, 15.434], [7.563, 4.288, 20.868], [9.669, 2.828, 18.212], [3.83, 1.629, 18.313], [8.797, 9.516, 15.212], [7.564, 8.069, 22.247], [0.568, 6.822, 20.666], [4.063, 4.294, 20.878], [5.814, 5.405, 21.152], [4.061, 8.072, 22.253], [6.706, 3.535, 18.45], [5.814, 0.161, 21.16], [0.563, 4.293, 20.878], [9.313, 1.523, 22.64], [5.623, 0.505, 18.653], [2.312, 1.528, 22.648], [4.063, 2.824, 22.271], [5.814, 1.525, 22.638], [7.779, 7.063, 18.632], [0.565, 6.634, 18.54], [4.337, 3.422, 17.556], [2.314, 9.22, 22.684], [2.313, 3.973, 22.691], [2.016, 2.785, 18.163], [8.908, 1.731, 14.487], [9.31, 3.968, 22.689], [0.566, 9.547, 20.868], [4.056, 1.575, 20.685], [0.476, 10.478, 17.109], [2.312, 6.778, 22.631], [3.459, 0.976, 16.343], [7.562, 1.57, 20.682], [2.016, 7.912, 17.939], [0.617, 5.285, 16.957], [7.323, 3.996, 13.212], [9.27, 5.683, 19.054], [7.211, 0.715, 14.854], [9.744, 3.128, 12.208], [4.051, 6.823, 20.667], [9.129, 9.772, 17.201], [0.565, 8.07, 22.252], [5.815, 9.216, 22.679], [2.313, 0.166, 21.165], [7.563, 9.543, 20.861], [2.339, 5.574, 19.026], [7.529, 6.155, 16.928], [4.062, 9.547, 20.868], [0.569, 1.415, 18.55], [0.563, 2.823, 22.272], [3.82, 7.042, 18.529], [9.314, 6.773, 22.62], [0.001, 1.533, 13.388], [9.313, 5.404, 21.152], [2.313, 5.41, 21.156], [9.243, 5.251, 16.028], [9.28, 0.347, 19.088], [5.816, 3.97, 22.69], [7.9, 0.893, 16.956], [2.384, 0.394, 19.04], [5.812, 6.776, 22.618], [0.565, 1.575, 20.685], [7.563, 2.821, 22.268], [3.212, 7.945, 14.951], [7.167, 8.928, 18.028], [9.312, 9.214, 22.678], [4.49, 8.803, 17.781], [5.911, 4.791, 17.162], [9.315, 0.16, 21.161], [9.588, 8.048, 18.207], [7.562, 6.817, 20.664], [2.541, 4.315, 16.969], [3.373, 8.256, 11.429], [8.788, 5.513, 11.768], [7.636, 7.796, 13.595], [2.493, 9.365, 16.277], [5.882, 10.078, 16.002], [7.586, 3.951, 15.914], [0.632, 3.274, 10.683], [4.491, 6.747, 14.155], [5.782, 6.139, 18.869], [10.173, 8.262, 13.151]]}, "structure_after_r2SCAN": {"cell_angstrom": [10.5, 10.5, 28.0], "elements": "O O Si Si Si Si O Si O O O Si O O O O O O O O Si Si Si Si O O O O O O O Si O O O O O O Si O Si O O O Si Si Si Si O O Si Si Si O O O Si O O O O O O Si Si Si O O O O O O Hf O O O Hf O Hf O O Hf Hf O Hf O O O O Hf O Hf Hf O O O O O O O O O O O O O O O O Hf O O Hf Hf O Hf O O O O Hf Hf Hf O Hf Hf Hf Hf O O O O O O Hf O O O O Hf Hf O O Hf Gd O O Gd O O Sc Sc O O", "tags": "0100001111100111010100100100001000100110110110111110111110110001001100001121112222212221222111221122212121111112122221121212122112112221121121211111111111", "positions_angstrom": [[1.488, 1.186, 7.109], [3.693, 1.332, 10.378], [5.208, 3.607, 6.453], [2.001, 6.512, 8.674], [0.108, 1.765, 7.803], [2.524, 10.424, 6.883], [2.016, 4.57, 11.043], [6.581, 3.686, 14.478], [4.037, 5.987, 16.61], [2.693, 3.335, 15.032], [5.985, 2.22, 14.615], [10.142, 4.735, 8.103], [2.964, 9.984, 8.402], [8.33, 6.89, 9.593], [4.628, 9.467, 10.26], [6.85, 10.222, 13.033], [0.076, 7.246, 5.309], [1.622, 9.484, 11.842], [6.92, 10.474, 6.321], [5.286, 8.058, 12.794], [5.449, 0.636, 6.655], [6.545, 5.991, 6.594], [3.54, 4.809, 11.406], [3.738, 6.014, 6.318], [5.057, 3.62, 8.069], [4.088, 3.377, 11.981], [7.717, 6.801, 5.838], [5.443, 2.107, 5.976], [2.614, 6.814, 5.485], [1.752, 9.341, 5.951], [2.261, 7.117, 10.091], [5.653, 4.68, 9.132], [9.348, 0.839, 7.294], [1.266, 7.563, 7.678], [7.267, 8.678, 11.02], [9.539, 5.99, 7.282], [3.376, 6.123, 7.903], [1.678, 2.08, 11.983], [8.242, 5.414, 10.228], [9.103, 8.836, 6.424], [6.734, 8.703, 12.531], [0.313, 1.831, 9.38], [10.342, 3.314, 7.323], [9.792, 0.082, 12.272], [9.097, 8.044, 14.184], [9.23, 7.217, 6.238], [2.961, 1.747, 14.7], [8.914, 4.265, 12.791], [4.487, 5.17, 10.128], [9.327, 4.43, 9.47], [3.316, 1.95, 11.841], [4.172, 0.146, 9.28], [5.858, 9.824, 17.295], [6.908, 4.476, 10.189], [9.697, 4.568, 14.175], [3.723, 1.294, 13.33], [0.061, 9.228, 11.792], [7.96, 9.428, 8.518], [1.528, 0.955, 14.606], [9.845, 8.816, 10.389], [6.523, 4.466, 6.027], [3.907, 4.44, 5.89], [3.986, 0.092, 6.135], [8.343, 8.517, 9.834], [1.427, 7.761, 6.061], [8.323, 10.082, 7.092], [5.541, 4.897, 14.855], [3.679, 5.982, 12.522], [5.176, 6.732, 6.128], [1.083, 5.178, 8.714], [6.45, 5.825, 8.245], [5.37, 0.556, 8.275], [7.951, 2.182, 18.209], [9.561, 6.961, 15.294], [7.618, 4.459, 20.543], [9.678, 2.982, 17.742], [3.887, 1.765, 18.056], [8.862, 9.427, 15.09], [7.619, 8.24, 21.922], [0.623, 6.993, 20.341], [4.118, 4.465, 20.553], [5.869, 5.576, 20.826], [4.117, 8.243, 21.928], [6.623, 3.564, 18.302], [5.869, 0.331, 20.835], [0.619, 4.464, 20.552], [9.368, 1.694, 22.315], [5.657, 0.59, 18.409], [2.368, 1.699, 22.322], [4.118, 2.995, 21.946], [5.869, 1.696, 22.313], [7.82, 7.154, 18.313], [0.628, 6.756, 18.215], [4.329, 3.563, 17.333], [2.369, 9.391, 22.359], [2.368, 4.143, 22.366], [2.05, 2.912, 17.844], [8.975, 1.676, 14.395], [9.365, 4.139, 22.364], [0.621, 9.718, 20.543], [4.111, 1.746, 20.359], [0.49, 10.603, 16.885], [2.367, 6.949, 22.306], [3.575, 1.096, 16.144], [7.617, 1.741, 20.357], [2.061, 8.019, 17.646], [0.718, 5.346, 16.724], [7.371, 3.917, 13.114], [9.329, 5.786, 18.73], [7.262, 0.698, 14.631], [9.754, 3.069, 12.1], [4.106, 6.994, 20.342], [9.171, 9.873, 16.999], [0.62, 8.241, 21.927], [5.871, 9.387, 22.354], [2.369, 0.337, 20.84], [7.619, 9.714, 20.536], [2.398, 5.716, 18.738], [7.545, 6.151, 16.685], [4.117, 9.718, 20.543], [0.615, 1.584, 18.222], [0.618, 2.994, 21.947], [3.863, 7.156, 18.214], [9.37, 6.944, 22.294], [0.044, 1.508, 13.248], [9.368, 5.575, 20.826], [2.368, 5.581, 20.831], [9.278, 5.13, 15.955], [9.323, 0.562, 18.802], [5.872, 4.141, 22.365], [7.854, 0.908, 16.726], [2.406, 0.563, 18.758], [5.867, 6.947, 22.293], [0.62, 1.746, 20.36], [7.618, 2.992, 21.943], [3.168, 7.992, 14.714], [7.201, 9.008, 17.79], [9.367, 9.384, 22.352], [4.528, 8.905, 17.563], [5.93, 4.837, 16.966], [9.37, 0.331, 20.836], [9.624, 8.164, 17.978], [7.617, 6.988, 20.339], [2.593, 4.432, 16.652], [3.35, 8.275, 11.463], [8.83, 5.493, 11.747], [7.656, 7.731, 13.524], [2.491, 9.501, 15.959], [5.913, 10.065, 15.737], [7.569, 3.862, 15.827], [0.642, 3.324, 10.583], [4.518, 6.733, 14.109], [5.817, 6.226, 18.613], [10.204, 8.175, 13.031]]}, "run_times": ["melt and quench of 2 cells with the learned potential PET-MAD, 64 runs (154 atoms): 2,725 to 5,747 s each on 4 vCPUs (AMD EPYC, Intel Xeon).", "r²SCAN relaxation in VASP, 128 runs (154 atoms): 889 to 4,118 s each on 16 vCPUs (AMD EPYC, Intel Xeon).", "HSE06 single point in VASP, 4 runs (154 atoms): 1,072 to 1,148 s each on 16 vCPUs (AMD EPYC, Intel Xeon)."]}